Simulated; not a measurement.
{"property": "binding of a point defect to a dislocation", "host": "InP", "host_structure": "zinc-blende", "dislocation": "Lomer edge dislocation", "burgers_vector": "1/2⟨110⟩, 4.18 Å long", "line": "⟨110⟩", "glide_plane": "{001}", "core": "In core", "form": "5/7 ring (rings as seen along the line)", "defect": "In in place of P", "series": ["Substitutes for P, and its vacancy, at the Lomer edge dislocation (In core) in InP, by defect", "In in place of P at the dislocations of InP, by dislocation"], "definition": "The defect's energy in the perfect crystal less that at its best place found at the core, each over the same cell without it, so that a positive value means attraction. The defect is defined by the atoms added and removed, and may take any shape. The main value has the Fermi level at the middle of each method's own gap, and on each side the charge that HSE06 makes stable there, among those found. The cores' own bands keep their filling.", "cell": "A periodic cell of 560 atoms, 16.7 Å long along the line, has two straight dislocations of opposite sign. Each lies 21 Å from the nearest other, and the cell was strained to cancel its mean stress, except along the line. The two cores are chemically unlike, and can carry opposite charges, which shifts each one's electrostatic potential. One dislocation takes the defect.", "method": "Plane-wave PAW DFT in our DFT code, at 0 K, with no vibrations or spin–orbit coupling. Every run has a cutoff of 330 eV (the middle of its fade, and below the program's default for many elements) and Gaussian smearing of 0.01 eV. r²SCAN relaxed the structures, at its own lattice. The values in HSE06 and a dielectric-dependent r²SCAN hybrid (10.3% exact exchange, which is 1/ε∞ in r²SCAN) are single points on those. Each supercell's energy follows our DFT code's search for lower electronic states, magnetic ones included. The reference is a perfect supercell of 576 atoms with the same length along the line. Forces are under 0.02 eV/Å, at the k-point (¼, ¼, ¼). Charged cells have Kumagai and Oba's correction, with r²SCAN's static permittivity (a mean of 12.7), and the two cells are aligned by the potential at the atoms farthest from the cores. A charge counts only where our own test finds its carriers bound to the defect, and not spread through the cell or along a core. A carrier that only a hybrid's own relaxation would trap is missed.", "search": "At the core the learned potential PET-MAD made 55 relaxations, from unlike sites and from random leaps. At each charge of the main search another learned potential relaxed 35 starts. DFT relaxed 33 structures: the lowest of those and some sites picked for their strain or bonding, and at other charges its own lowest and some with a bond opened. The perfect crystal was searched likewise, with 19 in DFT.", "known_errors": "This kind of calculation missed its small check against measurements. In Si, r²SCAN binds neutral O 44% and neutral B 90% more strongly than measured, and neutral Au 53% more weakly, though measurements average over sites. A weaker check of sites, mostly against images of nitride alloys, passed with 9 of 10: in eight cases in GaN, AlN and diamond (four from one experiment) r²SCAN puts the solute on the observed side of the core, as its size alone would, and in GaN it picks the dislocation that gathers more Al, but not the one that gathers more Mg. Binding energies in other hosts, and the charge levels, are unchecked. In 15 repeats, a cell with 1.8 times the atoms changed r²SCAN's binding by 0.025 eV (3%) on average, and by up to 0.08 eV (20%) for a charged dopant in GaAs. In 5, a longer line changed it by 0.016 eV (1%) on average. In 29 random cases, two searches from different seeds, one twice as wide and neither with exchanges of atoms, gave main values within 0.05 eV in 25. For a vacancy and an interstitial in SiC they differed by 0.6 and 0.7 eV (19 and 66%). In 6 cases the energy at some charge differed by over 0.1 eV, so the other charges and the levels are less sure. On 67 bindings in 14 semiconductors, r²SCAN in VASP differed by 0.024 eV (2%) on average, and at most by 0.18 eV (43%), for Cu in InP. That leaves out five in which VASP ended in another spin state, and those in which it gave no value. In 58 tests of r²SCAN, PBEsol and RPBE on small cells, these settings gave forces within 0.5% of those at 600 eV with the default cores.", "doubts": ["A charged defect's binding here includes the electrostatic potential of a charged line, which depends on the distance to the other core, and in a real crystal on its screening.", "Some of these results are doubtful; see the notes after them."], "charge": {"at_the_core": 2, "in_the_perfect_crystal": 1}, "binding_energy_eV": {"r²SCAN": 1.73, "HSE06": 1.98, "dielectric-dependent r²SCAN hybrid": 1.75}, "by_charge": {"+3": {"r²SCAN at the core": "2 P + 2 In at 2.51–3.09 Å, 1.0 μB, but not stable while the clean core is neutral, so the core itself may hold these carriers", "r²SCAN in the perfect crystal": "4 In at 2.85–3.06 Å, 1.0 μB, and metastable, as freeing carriers to a band gains 0.23 eV"}, "+2": {"r²SCAN at the core": "2 P + 2 In at 2.51–3.06 Å, 0.0 μB", "r²SCAN in the perfect crystal": "4 In at 2.85–3.12 Å, 2.0 μB", "binding_eV": {"r²SCAN": 2.26, "HSE06": 2.48}}, "+1": {"r²SCAN at the core": "4 In at 2.84–3.09 Å, 1.0 μB", "r²SCAN in the perfect crystal": "4 In at 2.83 Å, 3.0 μB", "binding_eV": {"r²SCAN": 1.56}}, "0": {"r²SCAN at the core": "4 In at 2.84–3.09 Å, 0.0 μB", "r²SCAN in the perfect crystal": "4 In at 2.74–2.77 Å, 2.0 μB", "binding_eV": {"r²SCAN": 1.68, "HSE06": 1.79}}, "−1": {"r²SCAN at the core": "4 In at 2.82–2.90 Å, 1.0 μB, but not stable while the clean core is neutral, so the core itself may hold these carriers", "r²SCAN in the perfect crystal": "4 In at 2.68–2.71 Å, 1.0 μB"}, "−2": {"r²SCAN at the core": "4 In at 2.78–2.80 Å, 0.0 μB, but not stable while the clean core is neutral, so the core itself may hold these carriers", "r²SCAN in the perfect crystal": "4 In at 2.64–2.65 Å, 0.0 μB"}}, "charge_levels": {"about": "Transitions between the charges that count, in eV above the perfect crystal's valence edge, so with no shallow, hydrogen-like ones. HSE06 has only the charges that r²SCAN makes stable, or nearly so, in or near its gap, at the core or in the crystal. The core's are given only within the window in which the clean core stays neutral, as judged by the clean array's bands and by opening a bond to trap two carriers.", "r²SCAN": {"crystal's_gap": 1.03, "in_the_perfect_crystal": {"+1/0": 0.49, "0/−1": 0.75}, "window": [0.37, 0.61], "at_the_core": {"+2/0": 0.53}, "binding_eV_with_the_Fermi_level_at_the_window's_ends": [1.88, 1.68]}, "HSE06": {"crystal's_gap": 1.36, "in_the_perfect_crystal": {"+2/+1": 0.18, "+1/0": 0.73, "0/−1": 0.97, "−1/−2": 1.29}, "window": [0.59, 0.91], "at_the_core": {"+2/0": 0.8}, "binding_eV_with_the_Fermi_level_at_the_window's_ends": [2.07, 1.8]}}, "by_place": {"about": "r²SCAN's binding at each unlike place that it relaxed, with the charge 0 there and in the perfect crystal. It leaves out 4 where the defect didn't hold that charge or the other dislocation changed, which may be lower. ", "columns": ["x from the core's middle (Å)", "y", "the clean site's volume (% over the crystal's)", "nearest atoms", "binding (eV)"], "rows": [[0.0, 1.9, 22.1, "4 In at 2.84–3.09 Å, with 0 μB, for 2 in the crystal", 1.68], [0.6, 2.6, 22.1, "3 In at 2.75–2.76 Å, with 0 μB, for 2 in the crystal", 1.3], [-3.3, -0.2, 1.1, "4 In at 2.72–2.89 Å, with 0 μB, for 2 in the crystal"], [-10.2, -8.8, -0.3, "4 In at 2.67–2.85 Å, with 0 μB, for 2 in the crystal", 0.14, "between the dislocations"], [0.0, -6.3, -5.9, "4 In at 2.68–2.72 Å, with 0 μB, for 2 in the crystal", -0.32]]}, "structures_in_r²SCAN": {"about": "Of the main states. Atoms are given in Å from the guest, with z along the line, and at the core y normal to {001}. The crystal's nearest neighbours are 2.56 Å apart. A Löwdin charge depends on its basis, and suits only a comparison of the two places.", "clean_core": {"period_ang": 4.18, "in_8.35_ang_of_line": {"rings_of_3_4_5_or_7_atoms": {"5": 4, "7": 4}, "atoms_without_their_four_usual_neighbours": {"In bonded to 1 In and 3 P": 4}}, "shortest_and_longest_bonds_ang": {"In–P": [2.47, 2.79], "In–In": [2.74, 2.74]}, "least_and_greatest_bond_angle_deg": [99, 133]}, "at_the_core": {"ang_from_the_core's_middle": 2.2, "side": "the extra half-plane's (compressed)", "clean_site's_Voronoi_volume_percent_over_the_crystal's": -5.5, "clean_site's_neighbours": {"In": 4}, "electron's_potential_energy_at_the_clean_site_over_the_far_atoms'_eV": 0.87, "nearest_atoms": "2 P + 2 In at 2.51–3.06 Å", "ang_off_its_site": 2.98, "host_atoms_that_moved_over_0.3_bonds": 2, "Lowdin_charge_e": 0.16, "moment_added_to_the_cell_muB": 0.0, "charge_correction_eV": 0.23, "atoms": ["In 0.00 0.00 0.00", "P -2.04 1.35 -0.57", "P -0.66 -1.66 1.78", "In 2.77 -0.28 -0.31", "In 0.91 2.10 2.03", "In -1.98 2.50 1.68", "In 1.29 -3.23 1.75", "In -0.19 -0.35 3.90", "In 0.79 -3.02 -2.42", "P 3.21 -1.63 1.78", "In -1.22 2.98 -2.44", "P 2.98 -1.72 -2.38", "In -4.20 -0.09 -0.41", "In -2.13 -2.97 -2.43", "In -2.69 -3.11 1.74"]}, "in_the_perfect_crystal": {"nearest_atoms": "4 In at 2.83 Å", "ang_off_its_site": 0.01, "host_atoms_that_moved_over_0.3_bonds": 0, "Lowdin_charge_e": -0.04, "moment_added_to_the_cell_muB": 3.0, "guest's_Hirshfeld_moment_muB": 0.8, "charge_correction_eV": 0.05, "atoms": ["In 0.00 0.00 0.00", "In -0.01 -2.83 0.00", "In -1.34 0.95 2.31", "In -1.35 0.95 -2.31", "In 2.67 0.95 0.00", "P 0.01 0.00 4.23", "P 0.01 0.00 -4.23", "P 3.66 0.00 -2.13", "P 1.23 -3.45 2.13", "P 1.23 -3.45 -2.13", "P 3.67 0.00 2.13", "P 2.43 3.47 0.00", "P -2.46 -3.45 0.00", "P -3.68 0.00 2.11", "P -1.23 3.48 -2.11", "P -1.22 3.48 2.11", "P -3.69 0.00 -2.11"]}}, "notes_on_the_results": {"doubts": ["Atoms over two bonds from the defect moved by up to 0.7 Å, so the core has shifted or been rebuilt, and the value holds for one defect in each 17 Å of line.", "So whatever happens over about 5 Å from a core may owe more to the cell than to a lone dislocation."]}, "run_times": ["r²SCAN relaxation of the host alone in the dipole's cell, with a search for lower electronic states, in our DFT code (560 atoms): 52 s on one H200.", "a search of a defect's sites and shapes, with the learned potential PET-MAD, 2 runs (560 to 576 atoms): 276 to 402 s each on 16 vCPUs (AMD EPYC).", "r²SCAN relaxation of the defect in the dipole's cell, with a search for lower electronic states, in our DFT code, 33 runs (560 atoms): 47 to 310 s each on one H100.", "relaxations with a learned potential, and not DFT, 12 runs (560 to 576 atoms): 4 to 12 s each on one shared H100.", "r²SCAN relaxation of the host after the guest has left, in the dipole's cell, with a search for lower electronic states, in our DFT code, 4 runs (560 atoms): 53 to 81 s each on one H100.", "HSE06 single point of the defect in the dipole's cell, with a search for lower electronic states, in our DFT code, 5 runs (560 atoms): 117 to 127 s each on one H100.", "HSE06 single point of the host alone in the dipole's cell, with a search for lower electronic states, in our DFT code (560 atoms): 99 s on one H200.", "r²SCAN relaxation of carriers that the clean core traps, in the dipole's cell, with a search for lower electronic states, in our DFT code (560 atoms): 52 s on one H200.", "HSE06 single point of carriers that the clean core traps, in the dipole's cell, with a search for lower electronic states, in our DFT code (560 atoms): 107 s on one H100.", "r²SCAN relaxation of carriers that the clean core traps, in the dipole's cell, with a search for lower electronic states, in our DFT code (560 atoms): 63 s on one H100.", "dielectric-dependent r²SCAN hybrid single point of the defect in the dipole's cell, with a search for lower electronic states, in our DFT code (560 atoms): 143 s on one H100.", "dielectric-dependent r²SCAN hybrid single point of the host alone in the dipole's cell, with a search for lower electronic states, in our DFT code (560 atoms): 132 s on one H200.", "r²SCAN relaxation of the host alone in the perfect supercell, with a search for lower electronic states, in our DFT code (576 atoms): 46 s on one H100.", "r²SCAN relaxation of the defect in the perfect supercell, with a search for lower electronic states, in our DFT code, 13 runs (576 atoms): 78 to 711 s each on one H200.", "r²SCAN relaxation of the defect in the perfect supercell, with a search for lower electronic states, in our DFT code, 6 runs (576 atoms): 54 to 190 s each on one H100.", "HSE06 single point of the defect in the perfect supercell, with a search for lower electronic states, in our DFT code, 2 runs (576 atoms): 122 to 138 s each on one H200.", "HSE06 single point of the host alone in the perfect supercell, with a search for lower electronic states, in our DFT code (576 atoms): 111 s on one H200.", "HSE06 single point of the defect in the perfect supercell, with a search for lower electronic states, in our DFT code, 4 runs (576 atoms): 115 to 144 s each on one H100.", "dielectric-dependent r²SCAN hybrid single point of the defect in the perfect supercell, with a search for lower electronic states, in our DFT code (576 atoms): 154 s on one H100.", "dielectric-dependent r²SCAN hybrid single point of the host alone in the perfect supercell, with a search for lower electronic states, in our DFT code (576 atoms): 148 s on one H200."]}